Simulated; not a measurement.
{"formula": "C13H13N3O4", "space_group": "P2_1", "property": "relaxed structure and formation energy", "method": {"name": "r²SCAN+rVV10", "program": "dft", "known_error": "On molecular and organic crystals with hydrogen in our tests, none with a Hubbard U, it put 14 formation energies 0.1 eV per atom below their measured enthalpies, and made volumes 5% too small, on average. Its competing phases and elements may have used any of our builds. Put on one zero, their energies agreed within 0.13 meV per atom in nine of ten, but about one magnetic run in fifty ended in another state."}, "notes": ["The hull is built from a list of measured and predicted phases of these elements, in the same method. Most of those were relaxed by a learned potential and then loosely by DFT, which in a few left the potential's cell as it was.", "The formation energy leaves out zero-point energy, which matters with so much hydrogen, and in our tests those of compounds rich in N–H bonds lay 0.06 to 0.19 eV per atom below their measured enthalpies.", "The cohesive energy is relative to free atoms, and not to free molecules.", "An organic compound can lie far above the hull and still keep, since its bonds change only over high barriers.", "The groups are judged by their atoms' distances, and leave out bonds to metals.", "A label such as C1 counts that element's sites, in the structure's order.", "The formation energy is relative to graphite, H₂ molecules, O₂ molecules and N₂ molecules.", "Our list of phases has no other structure of this formula, so none was compared."], "caution": "Some of these results are doubtful; see the notes after them.", "structure": {"cell": {"a": 8.508, "b": 5.974, "c": 11.729, "beta": 94.15}, "sites": [["C", "2a", 0.0207, -0.011, 0.2056], ["C", "2a", 0.0343, 0.1838, 0.6536], ["C", "2a", 0.0657, 0.3985, 0.6969], ["C", "2a", 0.1163, 0.1029, 0.5645], ["C", "2a", 0.1787, 0.5316, 0.6494], ["C", "2a", 0.2298, 0.239, 0.5201], ["C", "2a", 0.2625, 0.4533, 0.5609], ["C", "2a", 0.2753, 0.1588, 0.9052], ["C", "2a", 0.3021, 0.3668, 0.9584], ["C", "2a", 0.3702, 0.0809, 0.8227], ["C", "2a", 0.4229, 0.5, 0.9195], ["C", "2a", 0.4925, 0.2122, 0.7877], ["C", "2a", 0.4838, 0.9243, 0.1644], ["H", "2a", 0.0543, 0.5811, 0.3099], ["H", "2a", 0.0383, 0.1311, 0.918], ["H", "2a", 0.0942, 0.9378, 0.5291], ["H", "2a", 0.1174, 0.892, 0.8833], ["H", "2a", 0.1372, 0.9759, 0.0203], ["H", "2a", 0.1567, 0.3291, 0.0916], ["H", "2a", 0.2005, 0.698, 0.6832], ["H", "2a", 0.254, 0.5746, 0.0877], ["H", "2a", 0.351, 0.555, 0.5242], ["H", "2a", 0.3481, 0.9168, 0.7852], ["H", "2a", 0.392, 1.031, 0.1937], ["H", "2a", 0.4429, 0.6636, 0.9579], ["H", "2a", 0.4345, 0.6529, 0.2779], ["O", "2a", 0.019, 0.1972, 0.1902], ["O", "2a", 0.0891, 0.8505, 0.1443], ["O", "2a", 0.2989, 0.956, 0.3997], ["O", "2a", 0.4128, 0.2785, 0.3853], ["N", "2a", 0.1381, 0.0314, 0.9345], ["N", "2a", 0.2101, 0.4424, 0.0418], ["N", "2a", 0.3197, 0.152, 0.4285]], "relaxed_in": "r²SCAN+rVV10", "before_relaxation": {"source": "a measured one from the Crystallography Open Database", "space_group": "P2_1", "cell": {"a": 8.881, "b": 6.075, "c": 11.995, "beta": 91.02}, "sites": [["C", "2a", 0.011, 0, 0.2031], ["C", "2a", 0.035, 0.1962, 0.658], ["C", "2a", 0.0695, 0.4039, 0.6982], ["C", "2a", 0.1115, 0.1087, 0.5701], ["C", "2a", 0.1821, 0.5241, 0.6473], ["C", "2a", 0.2241, 0.2301, 0.5233], ["C", "2a", 0.2606, 0.4375, 0.5593], ["C", "2a", 0.2701, 0.1547, 0.9059], ["C", "2a", 0.3039, 0.3542, 0.9586], ["C", "2a", 0.3594, 0.0704, 0.8246], ["C", "2a", 0.4283, 0.468, 0.9204], ["C", "2a", 0.4838, 0.1857, 0.7896], ["C", "2a", 0.4836, 0.8879, 0.1624], ["H", "2a", 0.041, 0.6149, 0.309], ["H", "2a", 0.05, 0.1338, 0.917], ["H", "2a", 0.0875, 0.9696, 0.5427], ["H", "2a", 0.115, 0.9258, 0.895], ["H", "2a", 0.133, 0.9978, 0.009], ["H", "2a", 0.168, 0.3468, 0.086], ["H", "2a", 0.205, 0.6649, 0.6729], ["H", "2a", 0.258, 0.5528, 0.083], ["H", "2a", 0.3362, 0.5178, 0.5253], ["H", "2a", 0.3362, 0.9347, 0.7928], ["H", "2a", 0.4017, 0.9691, 0.1865], ["H", "2a", 0.4525, 0.6032, 0.9523], ["H", "2a", 0.4551, 0.6286, 0.2655], ["O", "2a", 0.0015, 0.2035, 0.1879], ["O", "2a", 0.0811, 0.8693, 0.1412], ["O", "2a", 0.2914, 0.9431, 0.4088], ["O", "2a", 0.3985, 0.249, 0.3838], ["N", "2a", 0.1308, 0.042, 0.9363], ["N", "2a", 0.2128, 0.4398, 0.0413], ["N", "2a", 0.3101, 0.1342, 0.4314]]}}, "values": {"formation_energy_eV_per_atom": -0.212, "energy_above_hull_meV_per_atom": 274, "cohesive_energy_eV_per_atom": 4.95, "band_gap_eV": 1.41, "gap_is_direct": false, "least_direct_gap_eV": 1.47, "density_g_per_cm3": 1.54, "volume_Å3_per_atom": 9.01, "magnetic_order": "none", "covalent_groups_of_non_metals_per_formula_unit": {"C7H4NO4": 1, "C6H9N2": 1}, "dimensions_of_bonding": 0, "is_polar": true, "nearest_neighbours_Å": {"H–N": 1.01, "C–H": 1.08, "O–N": 1.23, "C–O": 1.26, "C–N": 1.37, "C–C": 1.38}, "neighbours": {"C1": "2 O at 1.26 and 1.27 Å (124° apart) and 1 C at 1.50 Å", "C2, C4, C5, C7, C10, C11, C12 and C13": "1 H at 1.08 Å and 2 C at 1.38 to 1.40 Å (C–C–C 118 to 121°)", "C3": "3 C (1 at 1.39, 1 at 1.40 and 1 at 1.50 Å)", "C6, C8 and C9": "2 C at 1.39 to 1.40 Å and 1 N at 1.37 to 1.46 Å", "H1, H3, H7, H9, H10, H11, H12 and H13": "1 C at 1.08 Å", "H2, H4 and H6": "1 N at 1.02 to 1.04 Å, facing 1 O at 1.82 to 1.88 Å (N–H···O 150 to 162°)", "H5": "1 N at 1.06 Å, facing 1 O at 1.71 Å (N–H···O 164°)", "H8": "1 N at 1.01 Å, facing 1 O at 2.29 Å (N–H···O 120°)", "O1 and O2": "1 C at 1.26 to 1.27 Å", "O3 and O4": "1 N at 1.23 Å", "N1": "3 H (1 at 1.03, 1 at 1.04 and 1 at 1.06 Å) and 1 C at 1.45 Å", "N2": "2 H at 1.01 and 1.02 Å (112° apart) and 1 C at 1.37 Å", "N3": "2 O at 1.23 Å (124° apart) and 1 C at 1.46 Å"}, "lowest_mixture_of_other_formulas": [{"formula": "C", "share_of_atoms": 0.364}, {"formula": "(NH4)2CO3·H2O", "space_group": "Pnma", "share_of_atoms": 0.258, "formation_energy_eV_per_atom": -0.855, "structure_is_from": "OQMD"}, {"formula": "NH3·H2O", "space_group": "Pbca", "share_of_atoms": 0.212, "formation_energy_eV_per_atom": -0.675}, {"formula": "NH4CH2O2N", "space_group": "Ibam", "share_of_atoms": 0.167, "formation_energy_eV_per_atom": -0.731, "structure_is_from": "the Materials Project"}], "energy_above_that_mixture_meV_per_atom": 274}, "measured": ["Measured at 298 K: a = 8.881 Å, b = 6.075 Å, c = 11.995 Å and β = 91.02° (Mishra and Pallepogu, Acta Crystallographica B, 2018; COD 2021917). The relaxed volume is 8.1% smaller. In the measured cell, the relaxed fractional coordinates put every atom but H within 0.19 Å of its measured place, and every H within 0.36 Å. A measured place of H is often rough, above all where it was found with X-rays, which hardly see H and put it too near the atom that it is bonded to. One N atom's 2 nearest O in the measured crystal lie at a mean of 1.20 Å, and in the relaxed one the same atoms lie at a mean of 1.23 Å. Either the calculation or the measurement may be at fault, since published coordinates are often much less sure than the cell."], "notes_on_the_results": {"notes": ["DFT reaches this structure both by itself and after a learned potential has taken the relaxation's first steps. No distortion of lower symmetry was looked for, except any that an order of spins or orbitals brings, so the crystal may be unstable against one.", "Its volume ends 8% smaller than in the measured structure from which it began. The calculation leaves out thermal and zero-point expansion.", "The strongest bonds, judged by their lengths, form separate C₆H₉N₂ and C₇H₄O₄N groups, and the shortest contact between those is H–O at 1.71 Å. Between atoms other than H it is O–N at 2.75 Å.", "No moments survive from a start with parallel spins.", "The band gap is indirect, from Γ to a point near k = (0.51, 0.25, −0.33). The least direct gap lies at the zone-boundary point k = (0, 0, 0.5). Here k is in the reciprocal axes of the conventional cell.", "In our tests on crystals of molecules, so narrow a gap in r²SCAN+rVV10 was typically 25 to 40% narrower than HSE06's, which may itself be too narrow."]}, "run_times": {"relaxation_and_ground_state": ["The learned potential PET-MAD, first guess at the structure, which DFT may not use (66 atoms): 48 s on 4 vCPUs (AMD EPYC).", "r²SCAN+rVV10 single point, 2 runs (66 atoms, 18 k-points, spin-polarised): 37 to 38 s each on 16 vCPUs (Intel Xeon).", "r²SCAN+rVV10 relaxation, 5 runs (66 atoms): from 24 s (12 k-points, 5 steps) to 66 s (18 k-points, 14 steps) on 16 vCPUs (Intel Xeon), summing to 3.2 min.", "r²SCAN+rVV10 single point with band energies, 2 runs (66 atoms, 18 k-points): 80 s (bands at 89 k-points) and 83 s (bands at 49 k-points) on 16 vCPUs (Intel Xeon).", "Together these used 2.0 vCPU-hours."]}}